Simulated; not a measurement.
{"formula": "K2PbUTe4", "space_group": "P2/m", "property": "band gap", "method": {"name": "HSE06, without phonons or spin–orbit coupling", "program": "dft", "known_error": "We have no test on such magnets, and in our tests on four magnetic dioxides of actinides HSE06 missed the measured gap by 0.3 eV on average."}, "notes": ["Whether the gap is direct is judged in the zone of the magnetic cell, which is twice as large as the crystal's primitive cell and folds its bands.", "Spin–orbit coupling, which is left out, splits a partly filled f shell, and may change this gap markedly.", "The remaining notes are on the crystal's structure and ground state.", "A partly filled 5f shell has several states in r²SCAN, and a calculation can end in one that is up to 0.1 eV per atom above the lowest, with another gap and another ranking of the magnetic orders.", "The ground state's moments on uranium are the spins alone, without the orbital moments that spin–orbit coupling brings. The real moments on uranium, and their order, may be quite different, or they may vanish.", "r²SCAN+rVV10 can choose the wrong magnetic order, or give one to a crystal that really has none."], "values": {"band_gap_eV": 1.55, "gap_type": "indirect", "least_direct_gap_eV": 1.6, "band_gap_with_spin_orbit_eV": null}, "structure": {"cell": {"a": 8.001, "b": 4.598, "c": 8.414, "beta": 107.89}, "sites": [["K", "1a", 0, 0, 0], ["K", "1e", 0.5, 0.5, 0], ["Pb", "1f", 0, 0.5, 0.5], ["U", "1g", 0.5, 0, 0.5], ["Te", "2m", 0.2575, 0, 0.715], ["Te", "2n", 0.2746, 0.5, 0.2873]], "relaxed_in": "r²SCAN+rVV10", "starting_structure": "a calculated one from the Alexandria database"}, "ground_state": {"method": "r²SCAN+rVV10", "program": "dft", "energy_above_hull_meV_per_atom": 0, "band_gap_eV": 0.53, "band_gap_with_spin_orbit_eV": 0.36, "magnetic_order": "antiferromagnetic"}, "notes_on_the_results": {"notes": ["HSE06 with spin–orbit coupling isn't set up here for magnets. The change that the coupling makes in r²SCAN+rVV10 would leave a gap of 1.39 eV, but what it does to this partly filled shell there needn't hold in HSE06."]}, "run_times": {"this_property": ["HSE06 single point with band energies, 2 runs (16 atoms, 18 k-points, bands at 9 k-points, spin-polarised): 15 to 60 min each on 32 vCPUs (Intel Xeon).", "PBEsol+U single point, 2 runs (16 atoms, 6 k-points, spin-polarised): 16 s to 4.0 min each on 4 vCPUs (Intel Xeon).", "PBEsol+U search for the lowest filling of the orbitals (16 atoms, 6 k-points, spin-polarised, light settings): 5.1 min on 4 vCPUs (Intel Xeon).", "Together these used 40 vCPU-hours."]}}